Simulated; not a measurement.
{"formula": "K3Tl2RhO6", "space_group": "C2/m", "property": "spin–orbit splittings at the band edges", "method": {"name": "r²SCAN with spin–orbit coupling", "program": "dft", "known_error": "In our tests on 11 semiconductors with no atom heavier than tellurium, r²SCAN's split-off energies were typically 5% under the measured ones (in Carrier and Wei, arXiv:cond-mat/0403409), while its gaps are usually too narrow, and its spin splittings have had only one test against measurement (Sakano et al., arXiv:1205.3005)."}, "notes": ["The bands, and so the gap, were made self-consistent with spin–orbit coupling, with no atom moved.", "The crystal has an inversion, which with time reversal keeps every level twofold, so no band's spins are split.", "Coordinates of k are in the reciprocal axes of the conventional cell."], "caution": "The crystal's structure or ground state is in some doubt; see the notes after the results.", "structure": {"cell": {"a": 5.867, "b": 10.154, "c": 6.261, "beta": 108.29}, "sites": [["K", "2a", 0, 0, 0], ["K", "4g", 0, 0.3323, 0], ["Tl", "4h", 0, 0.1666, 0.5], ["Rh", "2d", 0, 0.5, 0.5], ["O", "4i", 0.2648, 0, 0.6852], ["O", "8j", 0.2106, 0.3512, 0.6852]], "relaxed_in": "r²SCAN", "starting_structure": "a calculated one from the Alexandria database"}, "values": {"r²SCAN_gap_without_the_coupling_eV": 0.98, "r²SCAN_gap_with_the_coupling_eV": 0.98, "valence_top_at": "zone-boundary point k = (0, 1, 0.5)", "conduction_bottom_at": "Γ", "valence_spin_splitting_meV": 0, "valence_spin_splitting_coefficient_α_eV_Å": 0, "conduction_spin_splitting_meV": 0, "conduction_spin_splitting_coefficient_α_eV_Å": 0}, "ground_state": {"method": "r²SCAN", "program": "dft", "energy_above_hull_meV_per_atom": 0, "magnetic_order": "none"}, "notes_on_the_results": {"notes": ["Without the coupling, neither edge is a threefold level that lies clear of the other bands, so no split-off energy is given.", "The remaining notes are on the crystal's structure and ground state.", "In our tests on compounds of Rh, Ir, Pd, Pt or Au with oxygen or a halogen, so narrow a gap in r²SCAN was typically 45 to 65% narrower than HSE06's, which may itself be too wide."]}, "run_times": {"this_property": ["r²SCAN+SOC single point with band energies (12 atoms, 100 k-points, with a search for the band edges over many further k-points): 12 s on 16 vCPUs (AMD EPYC)."]}}